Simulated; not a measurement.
{"formula": "Bi2ZnS4", "space_group": "C2/m", "property": "spin–orbit splittings at the band edges", "method": {"name": "r²SCAN with spin–orbit coupling", "program": "dft", "known_error": "In our tests on 11 semiconductors with no atom heavier than tellurium, r²SCAN's split-off energies were typically 5% under the measured ones (in Carrier and Wei, arXiv:cond-mat/0403409), while its gaps are usually too narrow, and its spin splittings have had only one test against measurement (Sakano et al., arXiv:1205.3005)."}, "notes": ["The bands, and so the gap, were made self-consistent with spin–orbit coupling, with no atom moved.", "The crystal has an inversion, which with time reversal keeps every level twofold, so no band's spins are split.", "Coordinates of k are in the reciprocal axes of the conventional cell.", "The remaining notes are on the crystal's structure and ground state.", "Without spin–orbit coupling, the gap in r²SCAN of a compound of Pb, Bi or Po can be far wider than the real one, as it is in PbTe and Bi₂Te₃.", "With spin–orbit coupling a gap in r²SCAN is usually too narrow, so it needn't be nearer the real one than the gap without."], "values": {"r²SCAN_gap_without_the_coupling_eV": 1.66, "r²SCAN_gap_with_the_coupling_eV": 1.23, "valence_top_at": "near k = (0, 0.32, 0)", "conduction_bottom_at": "near k = (0.83, 0, 0)", "valence_spin_splitting_meV": 0, "valence_spin_splitting_coefficient_α_eV_Å": 0, "conduction_spin_splitting_meV": 0, "conduction_spin_splitting_coefficient_α_eV_Å": 0}, "structure": {"cell": {"a": 12.78, "b": 3.99, "c": 14.508, "beta": 115.72}, "sites": [["Bi", "4i", 0.2229, 0, 0.3714], ["Bi", "4i", 0.3514, 0, 0.136], ["Zn", "2a", 0, 0, 0], ["Zn", "2c", 0, 0, 0.5], ["S", "4i", 0.0097, 0, 0.1622], ["S", "4i", 0.153, 0, 0.6661], ["S", "4i", 0.335, 0, 0.9515], ["S", "4i", 0.3935, 0, 0.5573]], "relaxed_in": "r²SCAN", "starting_structure": "a calculated one from the Open Quantum Materials Database"}, "ground_state": {"method": "r²SCAN", "program": "dft", "energy_above_hull_meV_per_atom": 68, "magnetic_order": "none"}, "notes_on_the_results": {"notes": ["Without the coupling, neither edge is a threefold level that lies clear of the other bands, so no split-off energy is given."]}, "run_times": {"this_property": ["r²SCAN+SOC single point with band energies (14 atoms, 36 k-points, with a search for the band edges over many further k-points): 18 s on 16 vCPUs (AMD EPYC)."]}}